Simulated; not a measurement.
{"material": "amorphous SiO₂/largely crystalline HfO₂ with an oxide layer of 75% Sc and 25% La", "family": "dipole layers between amorphous silica and largely crystalline hafnia", "design": {"dopant": "La", "codopant": "Sc", "share": 75}, "added_cations_1e14_per_cm2": {"La": 1.81, "Sc": 5.44}, "method": "Learned potentials made this structure. NEP89 quenched the two films, and PET-MAD relaxed them, and then, with every mass set to 25 u, melted the middle of the stack at 5000 K, held it at 3200 K for 4.5 ps, cooled it to 1400 K in 9 ps and then to 100 K, and relaxed it. r²SCAN at 500 eV (PAW, Γ point, dipole correction) then relaxed it for up to 12 steps, towards 0.12 eV/Å. Atoms tagged 0 stayed where the potentials put them, and those tagged 2 moved as one body. The undoped stacks' and crystalline oxides' values were calculated beforehand in the DFT code, with the same PAW files. A threshold shift is the vacuum step of a blank, which is the same stack with a layer of HfO₂, less this stack's.", "check_against_measurements": "This method missed its check: for six elements, differences between mean shifts were 0.32 V off, where 0.25 was allowed and predicting no change gives 0.44. That supports a large change's direction, and not its size. The other quantities are unchecked. Measured with Sc alone, in other stacks: −0.05 V for a whole film of its oxide, with fixed charge taken out (Adachi et al., ECS Transactions 11(4), 157, 2007).", "limits": "There is no silicon channel, gate metal or fixed charge, and the layer was put at the interface by hand. The potentials have no explicit long-range electrostatics. PET-MAD's energies favour large dipoles more than r²SCAN's do, so it probably exaggerates differences between layers. The slab's free faces can set its gap. The melt's height is fixed by an assumed volume for each oxide, which the added thickness mostly repeats.", "note": "This is one small glass. Its step scatters from glass to glass by 0.6 to 1.2 V, depending on the layer, so only the mean of many is a prediction. A state's shares are as the DFT code divides it among the atoms, and another division would give other shares.", "zero_of_the_shifts": "The blank only adds HfO₂ to HfO₂, which should shift nothing, yet its vacuum step lies 0.26 ± 0.05 V from that of the stack with no layer, for an unknown cause. So the zero of these shifts is unsure by about that much, and those from the blank were mostly more negative than the measured ones.", "threshold_shift_of_all_cells_V": {"mean": -0.344, "standard_error": 0.061, "cells": 128, "mean_from_the_stack_with_no_layer": -0.079}, "r2SCAN": {"vacuum_step_hafnia_less_silica_eV": -0.8, "slab_gap_eV": 3.958, "highest_filled_state_shares": {"O": 0.93, "Si": 0.0, "Hf": 0.05, "Sc": 0.01, "La": 0.02}, "lowest_empty_state_shares": {"O": 0.27, "Si": 0.01, "Hf": 0.08, "Sc": 0.6, "La": 0.05}, "threshold_shift_V": -0.744, "largest_force_left_eV_per_angstrom": 0.068, "dopants": {"La": {"effective_coordination_number": 5.51, "oxygen_bond_angstrom": 2.44, "share_of_its_oxygens_on_Si": 0.23, "share_of_its_oxygens_on_Hf": 0.69}, "Sc": {"effective_coordination_number": 5.05, "oxygen_bond_angstrom": 2.104, "share_of_its_oxygens_on_Si": 0.5, "share_of_its_oxygens_on_Hf": 0.59}}, "Si_O_Si_bridges": 41, "oxygens_on_one_Si": 14, "O_O_bonds": 0}, "structure_from_the_learned_potentials": {"cell_angstrom": [10.5, 10.5, 29.0], "elements": "O Si Si Si O O O Si O O O O O O O Si O O Si Si O O Si O O Si O O Si O Si O Si O Si O O O Si O O O O O Si Si O O O Si O O O O Si O O Si O O O O O Si O Si O Si Si Si O O O O O Hf O Hf O O Hf Hf Hf Hf Hf O O O Hf O O O O Hf O Hf O O O O O O O O O O O O O Hf O Hf Hf O Hf Hf O O O O Hf Hf O O O Hf O O Hf O Hf Hf Hf O O O Hf O O O O Hf O O Sc Sc O O O O O O O O O La Sc O Sc O Sc La Sc O", "tags": "11101010011010101100010010001110100001111110111101101010100001010011101011112111111121212122222122121222122212212221111121112221112222112212212111111111111111111111", "positions_angstrom": [[10.41, 7.076, 13.635], [6.651, 9.777, 10.408], [2.556, 7.656, 11.44], [6.634, 8.382, 7.498], [5.323, 1.383, 13.055], [3.826, 2.789, 8.813], [8.007, 10.419, 11.024], [9.465, 2.589, 8.266], [0.504, 2.255, 7.802], [5.499, 6.942, 13.29], [1.491, 7.165, 10.309], [0.215, 10.23, 7.759], [6.287, 8.558, 11.402], [9.564, 5.928, 6.078], [5.606, 0.537, 10.503], [0.152, 10.073, 6.124], [10.373, 3.85, 12.194], [6.528, 5.7, 15.47], [8.408, 1.641, 5.829], [4.251, 2.934, 7.273], [5.741, 6.997, 7.5], [1.759, 1.105, 12.667], [5.97, 5.375, 7.421], [7.142, 5.053, 6.357], [6.235, 5.806, 11.258], [5.689, 0.572, 6.091], [8.088, 7.968, 6.955], [10.138, 7.206, 8.389], [1.379, 0.063, 11.517], [4.12, 4.702, 10.361], [5.749, 4.575, 10.317], [8.391, 1.663, 7.464], [3.232, 3.349, 10.189], [6.766, 9.087, 8.94], [2.854, 0.858, 6.137], [1.548, 0.157, 5.464], [4.211, 0.313, 5.421], [1.332, 0.692, 9.988], [10.478, 6.752, 9.908], [10.02, 2.991, 14.748], [6.159, 3.166, 11.076], [8.449, 8.72, 13.012], [1.665, 3.502, 10.289], [4.683, 4.481, 6.974], [9.112, 7.253, 12.652], [3.125, 8.37, 16.34], [1.706, 4.536, 14.468], [9.602, 2.641, 9.897], [3.076, 2.492, 6.212], [8.73, 2.115, 14.571], [10.289, 5.171, 9.934], [6.43, 4.784, 8.856], [9.46, 7.327, 11.06], [9.149, 4.119, 7.869], [5.462, 7.215, 11.689], [2.651, 0.53, 7.747], [2.366, 9.271, 11.57], [9.586, 7.378, 6.855], [9.504, 0.503, 5.43], [8.792, 3.213, 5.43], [6.974, 1.133, 5.24], [3.742, 2.316, 11.338], [6.045, 9.573, 6.585], [5.287, 1.789, 11.496], [5.433, 1.809, 7.128], [8.686, 4.574, 6.375], [10.396, 10.026, 11.893], [8.886, 10.172, 12.367], [0.082, 3.762, 10.632], [1.196, 0.878, 8.381], [8.646, 0.863, 13.474], [10.424, 8.464, 5.958], [5.07, 2.103, 16.158], [2.699, 9.949, 16.2], [1.402, 2.822, 20.164], [8.47, 1.894, 18.211], [10.164, 1.338, 21.945], [3.024, 4.086, 19.619], [4.955, 8.016, 20.108], [8.386, 8.371, 20.038], [5.14, 1.62, 18.295], [10.22, 4.01, 19.649], [10.285, 8.956, 19.427], [6.5, 9.13, 19.504], [6.664, 5.117, 23.333], [3.811, 3.188, 18.011], [4.915, 9.069, 23.698], [5.059, 2.593, 20.098], [4.915, 7.701, 22.227], [1.353, 4.911, 18.709], [3.159, 3.867, 21.747], [6.663, 6.585, 21.939], [10.167, 3.866, 21.75], [10.163, 5.116, 23.336], [3.162, 1.338, 21.942], [8.212, 9.661, 16.616], [4.911, 3.82, 23.698], [1.416, 9.066, 23.699], [7.004, 8.338, 17.736], [10.163, 6.586, 21.943], [4.586, 10.381, 19.122], [1.416, 3.819, 23.71], [1.413, 1.009, 23.76], [8.413, 1.012, 23.759], [4.085, 7.419, 10.89], [8.41, 6.264, 23.757], [6.671, 3.865, 21.75], [4.915, 1.01, 23.752], [3.214, 5.137, 16.439], [4.914, 2.451, 22.226], [6.671, 9.114, 21.744], [1.08, 0.36, 16.938], [1.413, 7.701, 22.224], [1.412, 6.262, 23.757], [8.414, 7.703, 22.225], [10.447, 7.646, 15.618], [8.35, 7.877, 15.601], [8.7, 2.458, 20.076], [6.727, 2.957, 18.124], [1.385, 7.925, 20.118], [10.164, 10.363, 23.33], [3.142, 8.956, 19.559], [3.282, 7.988, 17.879], [1.635, 2.15, 16.299], [3.165, 6.586, 21.943], [6.666, 10.366, 23.329], [10.166, 9.115, 21.743], [1.542, 10.15, 18.795], [6.327, 4.36, 19.688], [8.259, 1.332, 15.99], [1.413, 2.454, 22.234], [8.416, 2.455, 22.232], [3.163, 10.362, 23.329], [8.419, 3.82, 23.708], [6.983, 0.366, 18.309], [4.595, 5.204, 20.046], [3.162, 5.115, 23.334], [6.667, 1.337, 21.939], [9.986, 7.939, 17.742], [4.915, 6.263, 23.76], [8.417, 9.069, 23.7], [4.97, 4.327, 16.471], [3.163, 9.114, 21.742], [1.933, 7.496, 15.629], [6.215, 1.24, 14.809], [6.526, 4.926, 13.656], [4.604, 4.357, 14.308], [8.377, 5.068, 19.517], [4.377, 7.827, 15.482], [9.942, 3.214, 17.797], [10.207, 5.629, 16.019], [2.529, 6.826, 12.805], [8.297, 5.916, 13.125], [7.379, 3.006, 14.254], [10.281, 9.758, 15.784], [2.727, 2.427, 14.082], [10.289, 4.82, 13.887], [9.593, 0.135, 18.144], [6.285, 7.804, 14.977], [6.601, 9.842, 15.357], [3.19, 6.038, 14.473], [8.104, 6.172, 17.438], [1.212, 4.241, 16.639], [5.998, 5.346, 17.916]]}, "structure_after_r2SCAN": {"cell_angstrom": [10.5, 10.5, 29.0], "elements": "O Si Si Si O O O Si O O O O O O O Si O O Si Si O O Si O O Si O O Si O Si O Si O Si O O O Si O O O O O Si Si O O O Si O O O O Si O O Si O O O O O Si O Si O Si Si Si O O O O O Hf O Hf O O Hf Hf Hf Hf Hf O O O Hf O O O O Hf O Hf O O O O O O O O O O O O O Hf O Hf Hf O Hf Hf O O O O Hf Hf O O O Hf O O Hf O Hf Hf Hf O O O Hf O O O O Hf O O Sc Sc O O O O O O O O O La Sc O Sc O Sc La Sc O", "tags": "11101010011010101100010010001110100001111110111101101010100001010011101011112111111121212122222122121222122212212221111121112221112222112212212111111111111111111111", "positions_angstrom": [[10.491, 7.188, 13.504], [6.644, 9.816, 10.384], [2.583, 7.646, 11.323], [6.634, 8.382, 7.498], [5.351, 1.412, 12.994], [3.826, 2.789, 8.813], [7.998, 10.492, 10.961], [9.465, 2.589, 8.266], [0.504, 2.255, 7.802], [5.428, 6.953, 13.204], [1.525, 7.122, 10.207], [0.215, 10.23, 7.759], [6.289, 8.616, 11.413], [9.564, 5.928, 6.078], [5.581, 0.565, 10.447], [0.152, 10.073, 6.124], [10.369, 3.824, 12.178], [6.623, 5.8, 15.318], [8.408, 1.641, 5.829], [4.251, 2.934, 7.273], [5.741, 6.997, 7.5], [1.865, 1.066, 12.669], [5.97, 5.375, 7.421], [7.142, 5.053, 6.357], [6.255, 5.854, 11.192], [5.689, 0.572, 6.091], [8.088, 7.968, 6.955], [10.138, 7.206, 8.389], [1.436, 0.08, 11.492], [4.117, 4.732, 10.344], [5.742, 4.599, 10.304], [8.391, 1.663, 7.464], [3.214, 3.388, 10.164], [6.766, 9.087, 8.94], [2.854, 0.858, 6.137], [1.548, 0.157, 5.464], [4.211, 0.313, 5.421], [1.377, 0.748, 9.98], [10.484, 6.763, 9.892], [10.068, 3.176, 14.717], [6.162, 3.192, 11.047], [8.482, 8.843, 12.948], [1.65, 3.567, 10.238], [4.683, 4.481, 6.974], [9.16, 7.384, 12.582], [3.271, 8.491, 16.165], [1.859, 4.577, 14.349], [9.591, 2.64, 9.892], [3.076, 2.492, 6.212], [8.828, 2.258, 14.445], [10.209, 5.197, 9.977], [6.43, 4.784, 8.856], [9.496, 7.45, 10.993], [9.149, 4.119, 7.869], [5.459, 7.254, 11.615], [2.651, 0.53, 7.747], [2.368, 9.251, 11.478], [9.586, 7.378, 6.855], [9.504, 0.503, 5.43], [8.792, 3.213, 5.43], [6.974, 1.133, 5.24], [3.739, 2.363, 11.317], [6.045, 9.573, 6.585], [5.284, 1.821, 11.442], [5.433, 1.809, 7.128], [8.686, 4.574, 6.375], [10.423, 10.096, 11.797], [8.927, 10.281, 12.277], [0.062, 3.773, 10.618], [1.196, 0.878, 8.381], [8.738, 1.007, 13.345], [10.424, 8.464, 5.958], [5.173, 2.17, 16.014], [2.814, 10.063, 16.023], [1.556, 2.985, 19.989], [8.616, 2.028, 18.042], [10.318, 1.504, 21.769], [3.171, 4.258, 19.449], [5.105, 8.162, 19.93], [8.543, 8.519, 19.88], [5.289, 1.741, 18.139], [10.368, 4.155, 19.48], [10.436, 9.091, 19.267], [6.652, 9.271, 19.343], [6.818, 5.283, 23.158], [3.969, 3.329, 17.87], [5.069, 9.235, 23.522], [5.25, 2.719, 19.928], [5.07, 7.867, 22.052], [1.487, 5.062, 18.536], [3.314, 4.032, 21.572], [6.818, 6.75, 21.763], [10.321, 4.032, 21.575], [10.318, 5.281, 23.16], [3.316, 1.503, 21.766], [8.356, 9.754, 16.472], [5.065, 3.986, 23.522], [1.571, 9.231, 23.524], [7.18, 8.451, 17.599], [10.317, 6.751, 21.767], [4.714, 10.509, 18.936], [1.57, 3.985, 23.534], [1.567, 1.174, 23.584], [8.568, 1.178, 23.583], [4.118, 7.46, 10.761], [8.564, 6.429, 23.581], [6.825, 4.03, 21.574], [5.069, 1.176, 23.576], [3.377, 5.27, 16.291], [5.068, 2.617, 22.051], [6.825, 9.28, 21.569], [1.205, 0.469, 16.792], [1.567, 7.866, 22.049], [1.567, 6.428, 23.582], [8.569, 7.868, 22.05], [10.615, 7.774, 15.485], [8.5, 7.965, 15.459], [8.836, 2.606, 19.9], [6.88, 3.09, 17.911], [1.531, 8.064, 19.95], [10.318, 10.528, 23.155], [3.29, 9.081, 19.383], [3.362, 8.099, 17.709], [1.775, 2.253, 16.172], [3.32, 6.752, 21.767], [6.82, 10.532, 23.154], [10.32, 9.281, 21.568], [1.688, 10.282, 18.633], [6.483, 4.478, 19.517], [8.362, 1.447, 15.846], [1.567, 2.619, 22.058], [8.57, 2.621, 22.056], [3.317, 10.528, 23.154], [8.573, 3.986, 23.533], [7.127, 0.496, 18.17], [4.76, 5.333, 19.89], [3.317, 5.28, 23.158], [6.822, 1.502, 21.764], [10.155, 8.068, 17.578], [5.07, 6.428, 23.584], [8.571, 9.235, 23.525], [5.117, 4.434, 16.335], [3.317, 9.28, 21.567], [2.106, 7.608, 15.41], [6.353, 1.31, 14.703], [6.617, 4.975, 13.522], [4.728, 4.39, 14.178], [8.536, 5.215, 19.345], [4.572, 7.994, 15.368], [10.079, 3.362, 17.628], [10.382, 5.753, 15.865], [2.56, 6.782, 12.66], [8.304, 6.087, 13.04], [7.451, 3.1, 14.116], [10.414, 9.865, 15.623], [2.93, 2.443, 14.024], [10.473, 4.944, 13.786], [9.744, 0.264, 17.976], [6.449, 7.894, 14.782], [6.76, 9.921, 15.204], [3.37, 6.11, 14.32], [8.25, 6.27, 17.254], [1.328, 4.332, 16.487], [6.141, 5.466, 17.76]]}, "run_times": ["melt and quench of 2 cells with the learned potential PET-MAD, 64 runs (164 atoms): 1,986 to 5,424 s each on 4 vCPUs (AMD EPYC, Intel Xeon).", "r²SCAN relaxation, 128 runs (164 atoms): 110 to 802 s each on 16 vCPUs (AMD EPYC, Intel Xeon).", "HSE06 single point, 4 runs (164 atoms): 373 to 626 s each on 16 vCPUs (AMD EPYC, Intel Xeon)."]}